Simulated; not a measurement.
{"formula": "Ba2PtAs3", "space_group": "Fmmm", "property": "optical response and colour of a metal", "method": {"name": "r²SCAN+rVV10", "program": "dft", "known_error": "In our tests on 21 metals, its reflectance near 633 nm missed the measured one by 4 percentage points in the median, but by 19 to 28 in copper, TiN and AuAl₂, and in an earlier test by 38 in VN."}, "notes": ["The spectrum is that of independent particles, without local fields or spin–orbit coupling. The free electrons' damping isn't calculated, but taken as 0.1 eV. The transitions between bands are smeared by 0.1 eV, and their lifetimes, which would smooth peaks and dips, are left out.", "A reflectance is a flat surface's at normal incidence, and the colour is that of its mirror reflection in daylight. They and ε are means over polarisations. The film is free-standing and has that mean ε, and the sunlight is AM1.5G. The sphere is far smaller than the wavelength, and a value for a range is a mean over photon energy.", "The lowest plasmon is taken as the first energy at which ε₁ rises through zero with an ε₂ under 2, or under 5 if that zero is sharp. The strongest peak of energy loss can lie far higher. Over 8 eV ε₁ often grazes zero, so the plasmon can be many eV wide, and another zero could have counted. Its energy hasn't been tested against measurement."], "structure": {"cell": {"a": 9.371, "b": 9.346, "c": 14.862}, "sites": [["Ba", "8f", 0.25, 0.25, 0.25], ["Ba", "8h", 0, 0.2352, 0], ["Pt", "8i", 0, 0, 0.3241], ["As", "8i", 0, 0, 0.1629], ["As", "16n", 0.2187, 0, 0.4179]], "relaxed_in": "r²SCAN+rVV10", "starting_structure": "a calculated one from the Alexandria database"}, "values": {"unscreened_plasma_energy_of_free_electrons_eV": 2.76, "least_unscreened_plasma_energy_over_polarisations_eV": 1.36, "polarisation_of_plasmon_and_onset": "along a", "lowest_plasmon_eV": 11.32, "interband_onset_eV": null, "reflectance_percent": {"450 nm": 42, "550 nm": 41, "633 nm": 41, "650 nm": 42}, "permittivity_at_633_nm": {"ε1": 6.6, "ε2": 14}, "interband_ε2": {"0.5 eV": 33, "0.75 eV": 12, "1 eV": 8.9, "1.25 eV": 10, "1.5 eV": 9.5, "2 eV": 14, "3 eV": 9.3, "5 eV": 6.8}, "colour_CIELAB": {"L*": 70, "a*": 2, "b*": -1, "C*": 2}, "sunlight_absorbed_by_an_opaque_piece_percent": 59, "daylight_through_a_10_nm_film_percent": 32, "width_of_hyperbolic_range_eV": 0.0, "absorption_of_a_small_sphere_in_water_um2_per_um3": {"400 to 700 nm": 14, "700 to 1350 nm": 5.7}, "mean_interband_ε2_from_800_to_2500_nm": 13}, "ground_state": {"method": "r²SCAN+rVV10", "program": "dft", "energy_above_hull_meV_per_atom": 77, "magnetic_order": "none"}, "notes_on_the_results": {"notes": ["The free electrons' plasma energy is 2.76 eV (3.8 along a, 1.4 along b and 2.5 along c). The plasmon is given for light polarised along a, where the crystal conducts best. That polarisation's ε₁ first rises through zero at 1.00 eV, but with an ε₂ of 13 that is too damped to count as a plasmon. The lowest zero that is sharp, or has little loss, is the plasmon at 11.32 eV.", "Up to 8 eV, the mean ε₂ of the transitions between bands has local peaks of 15 at 1.8 eV and 7.7 at 4.5 eV. For light polarised along a, the ε₂ of the transitions between bands is already over 1 at 0.3 eV, the lowest energy that is looked at, so no onset is given. A clear window, in which it stays under 1 just above the plasmon, is looked for only where the plasmon lies under 5 eV.", "At 633 nm, by axis, ε is 6.0 + 17i along a, 7.9 + 6.5i along b and 5.9 + 17i along c. Depending on the polarisation, it reflects 47% along a, 30% along b and 47% along c, a contrast of 17 points.", "The absorption of a small sphere of it in water has no strong, clear peak between 0.5 and 5 eV, but rises to 56 μm² per μm³ by 5 eV. The sphere's plasmon needs ε₁ near −3.5 and a small ε₂.", "From 4.55 eV to 7.91 eV, ε₁ is negative for one polarisation and positive for another, and that is the widest of several such stretches. But to count as hyperbolic it has to be larger in size than ε₂ in both, and no such range is 0.05 eV wide. Within that stretch it comes nearest at 6.42 eV, where ε is −0.08 + 4.2i along a, 1.7 + 6.3i along b and −1.7 + 6.5i along c."]}, "run_times": {"this_property": ["r²SCAN+rVV10 single point with independent-particle optics (12 atoms, 180 k-points, 204 bands, k·p interpolation between the k-points): 35 s on 16 vCPUs (AMD EPYC)."]}}